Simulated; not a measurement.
{"formula": "Ag", "space_group": "Fm-3m", "property": "dilute substitutional solute", "of": {"solute": "Ga"}, "method": {"name": "r²SCAN supercell, relaxed in a fixed cell and corrected for its strain", "program": "dft", "known_error": "In pure non-magnetic metals, plain r²SCAN missed 22 measured heats of solution by 0.13 eV on average and up to 0.5, 32 changes of volume by 0.6 Å³ and up to 3.8, with transition metals' the worst, and 18 bindings with a vacancy by 0.07 eV and up to 0.2, and all three heats at saturation were 0.3 to 0.7 eV too high."}, "notes": ["One atom of Ga took the place of one of Ag in a supercell of 48 atoms that repeats every 10.1 Å, and the atoms were relaxed in the fixed cell.", "No site between the atoms was calculated. Each relaxation kept its starting symmetry, so a lower form with less would have been missed. Zero-point motion and the entropy of vibrations are left out."], "structure": {"cell": {"a": 4.105}, "sites": [["Ag", "4a", 0, 0, 0]], "relaxed_in": "r²SCAN", "starting_structure": "a measured one from the Crystallography Open Database"}, "values": {"replaces": "Ag", "heat_of_solution_from_its_element_eV": 0.0, "heat_of_solution_at_saturation_eV": 0.07, "change_of_volume_Å3_per_solute_atom": -1.4, "strongest_binding_with_a_neighbouring_vacancy_eV": 0.07}, "ground_state": {"method": "r²SCAN", "program": "dft", "energy_above_hull_meV_per_atom": 0, "magnetic_order": "none"}, "notes_on_the_results": {"notes": ["Its heat of solution is 0.00 eV, counted from α-Ga (space group Cmce). At saturation the heat is 0.07 eV, with a chemical potential, counted from the element at 0 K, of −0.06 eV for Ga, in equilibrium with solid Ag₇Ga₂ (structure by analogy). That heat depends on how stable solid Ag₇Ga₂ really is, for which only a predicted structure was used. The higher that is, the less dissolves.", "Relaxing moves the nearest atoms: 12 Ag by 0.02 Å inwards on average. By the cell's stress and the host's bulk modulus, each atom of Ga would shrink the crystal by 1.4 Å³, or 8% of a mean atom's volume. No moment was put on the solute.", "Its binding energy with a vacancy of Ag at 2.90 Å is 0.07 eV, so they attract. There the Ga moves 0.06 Å towards the empty site. That is counted from the solute and the vacancy in cells of their own, with every cell corrected for its strain."]}, "run_times": {"this_property": ["Choice of a supercell: 3 s on 16 vCPUs (AMD EPYC).", "r²SCAN single point, 3 runs (1 atom, 8,640 k-points): 38 to 40 s each on 4 vCPUs (AMD EPYC), summing to 2.0 min.", "r²SCAN single point, 6 runs: from 77 s (48 atoms, 3×3×3 k-mesh, spin-polarised) to 5.0 min (47 atoms, 180 k-points) on 16 vCPUs (AMD EPYC), summing to 15 min.", "r²SCAN relaxation in a fixed cell, 6 runs (3×3×3 k-mesh): from 33 s (48 atoms, 3 steps) to 1.7 min (47 atoms, 4 steps) on 16 vCPUs (AMD EPYC), summing to 5.7 min.", "Together these used 5.6 vCPU-hours.", "Its runs, timed or not, include those on the perfect crystal, but not any shared ones behind its elements' energies and its competing phases."]}}